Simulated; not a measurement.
{"formula": "LuMnO3", "space_group": "P6_3cm", "property": "the elastic constants, and the bulk, shear and Young's moduli", "method": {"name": "small strains, starting from the crystal as relaxed in MS2", "program": "VASP 6.6.1", "run_in": "MS2", "as_run": ["VASP strained the relaxed crystal, in MS2."], "in_general": "The cell is strained slightly along each independent direction, its atoms are relaxed, and the elastic constants are read from the stresses, in the ground state's own method and magnetic order. The moduli are Hill's means for a dense polycrystal at 0 K. They say how a perfect crystal gives at first, and nothing of when it yields or breaks. Our DFT code, VASP or ABINIT gives the forces and stresses, and our own scripts fit the constants to them. Outside our DFT code they also relax the atoms, and they correct VASP's stress for its cutoff."}, "notes": ["VASP strained the relaxed crystal, in MS2."], "values": {"bulk_modulus_in_GPa": 178, "shear_modulus_in_GPa": 80, "Young's_modulus_in_GPa": 208}, "structure": {"cell": {"a": 5.992, "c": 11.406}, "sites": [["Lu", "2a", 0, 0, 0], ["Lu", "4b", "1/3", "2/3", 0.0482], ["Mn", "6c", 0.3337, 0, 0.2776], ["O", "2a", 0, 0, 0.3024], ["O", "4b", "1/3", "2/3", 0.2565], ["O", "6c", 0.303, 0, 0.1138], ["O", "6c", 0.363, 0, 0.4409]], "relaxed_in": "MS2", "starting_structure": "a measured one from the Crystallography Open Database"}, "notes_on_the_results": {"notes": ["Elastic constants in GPa (atoms relaxed under strains of about 1%, x along a and y in the plane of a and b, averaged over magnetic domains): C₁₁ = 242, C₁₂ = 126, C₁₃ = 133, C₃₃ = 363, C₄₄ = 102.", "A polycrystal, by Hill's mean: bulk modulus 178 GPa, shear modulus 79.7 GPa, Young's modulus 208 GPa, Poisson's ratio 0.31."]}, "run_times": {"this_calculation": ["VASP, check of an input that wasn't run, unfinished: 3 s on 32 vCPUs (AMD EPYC).", "VASP, MS2 relaxation, unfinished (60 atoms, 16 k-points, spin-polarised): 3.1 h on 32 vCPUs (AMD EPYC).", "VASP, MS2 single point, 2 runs (30 atoms, spin-polarised): 28 min (75 k-points, light settings) and 53 min (108 k-points) on 16 vCPUs (Intel Xeon).", "The learned potential PET-OMat, finite-difference Hessian to precondition DFT's relaxation, 7 runs (30 atoms): 17 to 23 s each on 4 vCPUs (Intel Xeon), summing to 2.4 min.", "VASP, MS2 relaxation in a fixed cell for the elastic constants, 7 runs (30 atoms, 75 k-points, spin-polarised): from 72 min (5 steps) to 2.8 h (6 steps) on 32 vCPUs, summing to 14 h.", "Together these used 575 vCPU-hours."]}}